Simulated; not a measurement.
{"formula": "Sc6PtAs2", "space_group": "P-62m", "property": "magnetic moments under pressure", "method": {"name": "r²SCAN, from cells of slightly less and more volume with the shape and atoms relaxed, at 0 K", "program": "dft", "known_error": "In our tests of r²SCAN on three strongly magnetic metals, the net moment's fall with pressure was within 12% of the measured one in two of them, but three times too small in YFe₂, and in 29 crystals whose d ln m/d ln V was 1 or more, another meta-GGA found no magnetic order in half, and typically differed by a factor of two in the rest."}, "notes": ["The values leave out spin–orbit coupling.", "The remaining notes are on the crystal's structure and ground state.", "r²SCAN can give a metal moments that are too large, or that the real one lacks, and can choose the wrong order."], "structure": {"cell": {"a": 7.404, "c": 3.874}, "sites": [["Sc", "3f", 0.409, 0, 0], ["Sc", "3g", 0.7472, 0, 0.5], ["Pt", "1a", 0, 0, 0], ["As", "2d", "1/3", "2/3", 0.5]], "relaxed_in": "r²SCAN", "starting_structure": "a calculated one from the Alexandria database"}, "values": {"log_moment_slope_with_log_volume": 0.28, "hydrostatic_bulk_modulus_GPa": 90.5}, "ground_state": {"method": "r²SCAN", "program": "dft", "energy_above_hull_meV_per_atom": 31, "magnetic_order": "ferromagnetic"}, "notes_on_the_results": {"notes": ["With 2% less and more volume (steps of 0.02 in ln V), and the shape and atoms relaxed, in the same magnetic order, the pressure changes by +1.88 and −1.74 GPa, which is a bulk modulus of 90.5 GPa. Each 1% of volume changes a by 0.29% and c by 0.41%.", "The integral of the spin density's size, which is 0.55 μB per atom, changes by −0.59% when squeezed and by +0.53% when stretched, so d ln m/d ln V is 0.28. The net moment changes by −0.015 and +0.012 μB per formula unit."]}, "run_times": {"this_property": ["r²SCAN relaxation in a fixed cell, 5 runs (9 atoms, 637 k-points, spin-polarised): from 36 s (1 step) to 47 s (3 steps) on 16 vCPUs (Intel Xeon), summing to 3.6 min."]}}